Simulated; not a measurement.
{"formula": "Ca2ZnBi2", "space_group": "Ibam", "property": "plasma frequency and Fermi velocity", "method": {"name": "r²SCAN+rVV10", "program": "The DFT code and BoltzTraP2 26.3.1", "known_error": "In our tests on 28 metals, its plasma frequencies missed the measured ones by 13% in the median and were mostly too high, most of all in the magnets Fe and FeSn, at 1.7 and 2.6 times the measured."}, "notes": ["BoltzTraP2 interpolated the bands from 308 irreducible k-points. The sums over the Fermi surface are at 300 K, without spin–orbit coupling. The plasma frequency is Drude's, unscreened. All electrons are taken to have one mean free path λ, which isn't calculated. Correlations that make electrons heavier are left out."], "caution": "Some of these results are doubtful; see the notes after them.", "structure": {"cell": {"a": 6.747, "b": 13.212, "c": 6.609}, "sites": [["Ca", "8j", 0.2071, 0.3681, 0], ["Zn", "4a", 0, 0, 0.25], ["Bi", "8j", 0.2276, 0.1245, 0]], "relaxed_in": "r²SCAN+rVV10", "starting_structure": "a guess, made by putting other elements into another crystal's structure, and relaxing or resizing it with learned potentials"}, "values": {"plasma_frequency_eV": 0.95, "rms_fermi_velocity_1e5_m_per_s": 3.93, "resistivity_times_mean_free_path_1e-16_ohm_m2": 218, "lowest_plasma_frequency_eV": 0.91, "highest_plasma_frequency_eV": 1.02, "resistivity_times_mean_free_path_along_best_axis_1e-16_ohm_m2": 194, "resistivity_times_mean_free_path_along_worst_axis_1e-16_ohm_m2": 233}, "ground_state": {"method": "r²SCAN+rVV10", "program": "dft", "energy_above_hull_meV_per_atom": 21, "magnetic_order": "none"}, "notes_on_the_results": {"notes": ["The plasma frequency is 1.02 eV along b, 0.92 along a and 0.91 along c, with a root mean square of 0.95. On their own k-mesh, these sums have 0.066 states per eV and atom at the Fermi level.", "The resistivity times λ is 194 × 10⁻¹⁶ Ω m² along b, 231 along a and 233 along c, with a harmonic mean of 218.", "In this method it has few carriers, whose number rests on a slight overlap of the bands, so these figures are only rough.", "The remaining notes are on the crystal's structure and ground state.", "Another structure of this formula, one from OQMD in space group Cmc2_1, lies 13 meV per atom below the crystal.", "Spin–orbit coupling takes the ground state's density of states at the Fermi level from 0.07 to 0.10 per eV per atom."]}, "run_times": {"this_property": ["r²SCAN+rVV10 single point with band energies, 5 runs (10 atoms, 147 k-points): from 9 s (bands at 48 k-points) to 39 s (bands at 320 k-points) on 16 vCPUs, summing to 97 s.", "BoltzTraP2, band interpolation and Boltzmann transport, 3 runs (10 atoms, 4 bands): from 2 s (48 irreducible k-points) to 3 s (308 irreducible k-points) on 4 vCPUs (AMD EPYC), summing to 7 s.", "Together these used 26 vCPU-minutes."]}}